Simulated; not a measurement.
{"formula": "HfTaCo4", "space_group": "F-43m", "property": "Bader charges", "method": {"name": "r²SCAN, with Bader's analysis of the density", "program": "our DFT code", "known_error": "In our tests on over 100 crystals, our DFT code's and VASP's mean charges of an element differed by 0.01 e in the median, and by about 0.3 e at most, in perchlorates, where our DFT code's match a calculation with all the electrons."}, "notes": ["A Bader charge is not an oxidation state: in a salt it's usually smaller, and in an alloy it also counts how the atoms share the space.", "Our own script averages the atoms' charges, and gives any maximum of the density on a bond between two like atoms of a non-metal or metalloid to those atoms.", "Electrons between the atoms, as in an electride, count as an atom's unless the density has a maximum there.", "The values leave out spin–orbit coupling.", "The remaining notes are on the crystal's structure and ground state.", "r²SCAN puts the magnetic metals Cr, Fe and Co too low in energy beside many of their compounds, so one that has been made can seem unstable, most of all where that element is among its competing phases.", "r²SCAN can give a metal moments that are too large, or that the real one lacks, and can choose the wrong order."], "values": {"mean_charges_e": {"Hf": 1.48, "Ta": 0.86, "Co": -0.58}, "mean_basin_volumes_Å3": {"Hf": 12.9, "Ta": 15.3, "Co": 12.7}}, "structure": {"cell": {"a": 6.816}, "sites": [["Hf", "4a", 0, 0, 0], ["Ta", "4c", 0.25, 0.25, 0.25], ["Co", "16e", 0.6248, 0.6248, 0.6248]], "relaxed_in": "r²SCAN", "starting_structure": "a calculated one from the Alexandria database"}, "ground_state": {"method": "r²SCAN", "program": "our DFT code", "energy_above_hull_meV_per_atom": 78, "magnetic_order": "ferromagnetic"}, "run_times": {"this_property": ["Our DFT code, r²SCAN single point with Bader charges (6 atoms, 10×10×10 k-mesh, spin-polarised): 1.7 min on 4 vCPUs (AMD EPYC)."]}}